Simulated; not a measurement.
{"formula": "PtSeS", "space_group": "C2/m", "property": "refractive index and optical absorption", "method": {"name": "r²SCAN+rVV10 by independent particles, moved to HSE06's gap, without excitons, local fields, phonons or spin–orbit coupling", "program": "dft", "known_error": "In our tests on 54 crystals with direct gaps over 1.2 eV, it missed the refractive index measured below the gap by 3% on average, while Abbe numbers were about a quarter too high, and absorption near the edge was often only half the measured."}, "notes": ["Local fields would lower the index and the absorption most for light polarised perpendicular to its layers. In our tests on four layered semiconductors, that index less the one within the layers was 0.2 to 0.6 too high, so a large birefringence may be half the real one, and a small one many times too small or of the wrong sign. If p, d or f levels of Pt form a band edge, spin–orbit coupling mixes them, which can shrink the spread between polarisations.", "The onsets share the error of HSE06's gap. In our tests on nine compounds of Pd, Pt or Ir without moments, none an oxide, fluoride or chloride, HSE06 missed the measured gap by 0.3 eV on average, either way.", "Coordinates of k are in the reciprocal axes of the conventional cell."], "caution": "The crystal's structure or ground state is in some doubt; see the notes after the results.", "structure": {"cell": {"a": 11.55, "b": 3.601, "c": 6.246, "beta": 99.29}, "sites": [["Pt", "2a", 0, 0, 0], ["Pt", "2d", 0, 0.5, 0.5], ["Se", "4i", 0.1222, 0, 0.3709], ["S", "4i", 0.3965, 0, 0.1375]], "relaxed_in": "r²SCAN+rVV10", "starting_structure": "a calculated one from the Alexandria database"}, "values": {"refractive_index_at_long_wavelengths": 3.6, "electronic_permittivity": 13.0, "refractive_index_at_589_nm": 4.89, "refractive_index_at_589_nm_by_polarisation": {"perpendicular to the bc plane": 4.06, "along b": 5.21, "along c": 5.37}, "birefringence_at_long_wavelengths": 0.493, "birefringence_at_589_nm": 1.304, "abbe_number": null, "onset_of_direct_absorption_at_1_per_μm_eV": 1.63, "onset_above_band_gap_eV": 0.43, "onset_of_direct_absorption_at_10_per_μm_eV": 1.89, "direct_absorption_at_589_nm_per_μm": 24, "efficiency_of_an_ideal_solar_cell_0.5_μm_thick_by_direct_absorption_percent": 19.9}, "ground_state": {"method": "r²SCAN+rVV10", "program": "dft", "energy_above_hull_meV_per_atom": 15, "magnetic_order": "none"}, "notes_on_the_results": {"notes": ["Every transition is moved up by 0.53 eV, which makes the least direct gap 1.62 eV, as in HSE06. The band gap in HSE06 is 1.20 eV, and without phonons nothing is absorbed between the two.", "The transition across r²SCAN+rVV10's least direct gap, at a point near k = (0.63, 0.23, −0.24), is allowed: its Kane energy 2|p|²/m is 1.22 eV, as a mean over polarisations.", "Some polarisation reaches 1 per μm at 1.62 eV, and at 1.82 eV all of them do, a spread of 0.20 eV. The first polarisation lies at 20° from a and the last at 6° from c, 85° apart.", "Up to 9 eV, the mean ε₂, smoothed by 0.1 eV, has peaks of 20 at 3.0 eV and 8.7 at 7.6 eV.", "Light of 589 nm lies above the direct gap, so the index there is the real part of a complex one, which we haven't tested and which can change fast with the wavelength. The mean index doesn't rise from 656 nm to 486, where it is 4.83 and 4.21, so it has no Abbe number.", "Sunlight (AM1.5G) offers 40.0 mA/cm² above the band gap of 1.20 eV, of which a film 500 nm thick on a mirror, with no reflection at its front, absorbs 24.2 by direct transitions. With only the radiative loss of a perfect absorber with that gap, a film's efficiency would be 19.9%. With so indirect a gap a real film also absorbs with a phonon's help, as silicon does, and could be far more efficient.", "The remaining notes are on the crystal's structure and ground state.", "At its size, the gap in r²SCAN+rVV10 is typically 20 to 40% too narrow, by our tests, and can be under half the real one."]}, "run_times": {"this_property": ["HSE06 single point with band energies (6 atoms, 128 k-points, bands at 7 k-points): 25 s on 16 vCPUs (AMD EPYC).", "HSE06 single point (6 atoms, 128 k-points): 42 s on 16 vCPUs (AMD EPYC).", "r²SCAN+rVV10 single point with independent-particle optics, 2 runs (6 atoms, 270 k-points): 21 s (1 k-point for the optics, 20 empty bands) and 12 min (35 empty bands, k·p interpolation between the k-points) on 4 vCPUs (AMD EPYC).", "Together these used 68 vCPU-minutes."]}}